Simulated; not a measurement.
{"formula": "SrCa4O5", "space_group": "C2/m", "property": "point defect", "of": {"defect": "interstitial Ca"}, "method": {"name": "r²SCAN supercell at one k-point, searched from several starting structures in PBEsol, relaxed in VASP, given its energies by single points in our DFT code, corrected for its size, and set against HSE06's band edges", "program": "VASP 6.6.1 for the supercells' structures, with our DFT code for their energies, our DFT code for the band edges and the permittivity, and pydefect 0.10.1 for the correction", "known_error": "This sort of defect wasn't checked systematically, but donors' levels deeper than 0.1 eV were 0.4 eV from measured ones on average, and anion vacancies' 0.6 eV; formation energies were 0.5 eV off for Schottky and Frenkel pairs, nearly all in halides, and a like calculation of neutral oxygen vacancies was 0.8 eV off. All those tests but the oxygen vacancies' had VASP's energies for the supercells, and not our DFT code's. The cells weren't relaxed again in our DFT code, which would usually change the energies only slightly."}, "notes": ["Charges from +2 to 0 were calculated, in a supercell of 80 atoms whose images lie 10.9 Å apart. There, at one mean-value k-point, away from Γ, VASP relaxed seven defect structures with PBEsol, and then, with r²SCAN, the best at each charge that the defect held. A relaxation stops, often at its first step in the second functional, once it is predicted to gain under 4 meV more in the first or 8 meV in the second, and that gain is counted. One that runs out of steps may have up to 50 meV left. The size correction (after Kumagai and Oba) uses a static permittivity of 15.0 to 16.1 by axis.", "Only its likeliest places were calculated, so a lower one may have been missed. Only the nearest neighbours are listed, so longer bonds may be left out. HSE06 often makes so wide a gap too narrow, by a few tenths of an eV or, in the widest, by over 2 eV, so levels may lie further from one edge or both than is given, and one just inside the true gap may be missed. The edges' error also passes into the formation energies of charged states, and of those with a shallow or localised carrier.", "The remaining notes are on the crystal's structure and ground state.", "The gap in r²SCAN is typically 20 to 30% too narrow, by our tests."], "caution": "Some of these results are doubtful; see the notes after them.", "values": {"host_band_gap_eV": 5.16, "stable_charges": null, "transition_levels": [{"charges": "+2/+1", "above_valence_band_eV": null, "below_conduction_band_eV": null}], "formation_energy_with_fermi_level_at_valence_band_top_eV": {"+2": -1.99, "+1": null}, "formation_energy_with_fermi_level_in_mid_gap_eV": 3.18, "growth_for_these_energies": {"favours_the_defect": "most", "chemical_potentials_from_elements_at_0_K_eV": {"Ca": -0.49}, "in_equilibrium_with": ["the phases into which the crystal would decompose, in its place", "elemental Sr", "solid CaO from the Materials Project", "solid SrO from the Materials Project"]}, "opposite_growth": {"chemical_potentials_from_elements_at_0_K_eV": {"Ca": -5.34}, "in_equilibrium_with": ["the phases into which the crystal would decompose, in its place", "O₂ gas at 1000 K and 1 bar", "solid CaO from the Materials Project"], "adds_to_formation_energy_eV": 4.85}}, "structure": {"cell": {"a": 11.429, "b": 3.44, "c": 8.452, "beta": 119.49}, "sites": [["Sr", "2a", 0, 0, 0], ["Ca", "4i", 0.1979, 0, 0.7962], ["Ca", "4i", 0.399, 0, 0.5952], ["O", "2c", 0, 0, 0.5], ["O", "4i", 0.2039, 0, 0.3082], ["O", "4i", 0.3951, 0, 0.1074]], "relaxed_in": "r²SCAN", "starting_structure": "a calculated one from the Alexandria database"}, "ground_state": {"method": "r²SCAN", "program": "our DFT code", "energy_above_hull_meV_per_atom": 20, "magnetic_order": "none"}, "notes_on_the_results": {"notes": ["Aligned by the mean electrostatic potential, HSE06's valence-band top lies 0.73 eV below r²SCAN's, and its conduction-band bottom 0.37 eV above r²SCAN's, whose gap is 4.06 eV with the supercell's settings. Unless it is said below, a deep level stays put while those edges move, so its depth changes by that edge's shift.", "The formation energies and levels are from single points in our DFT code with r²SCAN, at the same k-point, on the structures that VASP relaxed: the perfect cell's and the defect's at charges of +2, +1 and 0. The elements' energies are our DFT code's too, as the chemical potentials are. The structures, the spins, the orbitals that decide which states count and the trapped electron's binding are VASP's. So are r²SCAN's own gap and band edges above.", "The level (+2/+1) isn't settled: at a charge of +1, the search for a trapped electron found only one that has at most a quarter of its orbital on any one atom, and whose depth this method can't give. Such a carrier can still be a small polaron that one atom shares with its neighbours. By r²SCAN or r²SCAN+rVV10, with the self-interaction taken out, most that we examined had over two thirds of their orbital on seven atoms. Whatever that state's energy, the charges +2 and 0 cross 4.71 eV above the valence-band top and 0.45 eV below the conduction-band bottom.", "At a charge of +2, it has 4 O at 2.13 Å and 3 Ca at 2.56 Å. At a charge of 0, it has 4 O at 2.18 to 2.21 Å and 4 Ca at 2.48 to 2.59 Å.", "These energies put the crystal 20 meV per atom above its competing phases of other formulas, which is within the functional's error, so it is taken as level with them, which narrows the chemical potentials' range or fixes them. From its element at 0 K, whatever else that would form, it costs 0.49 eV less.", "No run was made at a negative charge, since the search stops where PBEsol shows no level of the defect's own for more electrons, so such a state isn't ruled out.", "These further numbers aren't settled. A state at a charge of +1 isn't counted, since a carrier might trap itself more deeply. If it is counted, then by r²SCAN's own states, at +2, +1 and 0, (+2/+1) lies 0.69 eV below the conduction-band bottom, and (+1/0) lies 0.22 eV below the conduction-band bottom. At a charge of +1 the search for a trapped electron found one that is bound by 0.87 eV, but only 22% of it lies on its leading atom. The distortion that traps the electron costs 1.04 eV, so that its light would peak at 3.25 eV.", "Whether a charge more negative than +1 is stable isn't known, since that turns on an energy that this method can't give.", "These numbers aren't settled, and are only for information. The charges that came out stable are +2 and 0. With the Fermi level at the valence-band top, the formation energy came out at 3.05 eV or less at a charge of +1 and 7.43 eV at 0. A bound isn't a run's energy, but that of the next charge with a weakly bound carrier added. Counted from the valence-band top, the runs put the level (+2/0) at 4.71 eV.", "O₂ is taken as no richer than at 1000 K and 1 bar, and all else is at 0 K. With the Fermi level less than 0.99 eV above the valence-band top its energy is below zero, so it would form until it had pushed the Fermi level back."]}, "run_times": {"this_property": ["Our DFT code, r²SCAN single point (10 atoms, 81 k-points): 8 s on 4 vCPUs (AMD EPYC).", "Our DFT code, HSE06 single point (10 atoms, 36 k-points): 27 s on 16 vCPUs (AMD EPYC).", "Our DFT code, r²SCAN single point with band energies (10 atoms, 144 k-points, bands at 4 k-points): 10 s on 4 vCPUs (AMD EPYC).", "Our DFT code, r²SCAN DFPT Γ-point phonons, permittivity and Born charges with their ground state (10 atoms, 81 k-points, further k-points of its own for the field's response): 19 s on 16 vCPUs (AMD EPYC).", "pydefect, finite-size charge corrections, 12 runs: 1 to 4 s each on 4 vCPUs, summing to 28 s.", "Our DFT code, r²SCAN single point, 4 runs (1 k-point): from 65 s (80 atoms) to 2.5 min (81 atoms, spin-polarised, charged cell) on 4 vCPUs (Intel Xeon), summing to 6.0 min.", "Its runs, timed or not, include those on the perfect crystal, and any on an element, but not those behind its hull of competing phases."]}}